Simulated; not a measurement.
{"formula": "AuInSnSe3", "space_group": "Cmcm", "property": "band gap", "method": {"name": "HSE06, without phonons or spin–orbit coupling, but for the values that name the coupling", "program": "dft"}, "notes": ["HSE06's band edges were sought on its k-mesh, at points where the ground state's bands lie at or near their edges, and where its own levels pointed to a narrower gap. So a place that symmetry doesn't fix is usually taken from those bands, and is only rough.", "The change that spin–orbit coupling makes to the gap is from HSE06 made self-consistent with it.", "In our tests on 16 gaps under 4 eV, HSE06 with the coupling was 0.2 eV narrower than measured on average, and it can be 1 eV narrower in an ionic crystal.", "Coordinates of k are in the reciprocal axes of the conventional cell."], "structure": {"cell": {"a": 3.977, "b": 14.093, "c": 10.732}, "sites": [["Au", "4c", 0, 0.339, 0.25], ["In", "4a", 0, 0, 0], ["Sn", "4c", 0, 0.6898, 0.25], ["Se", "4c", 0, 0.0508, 0.25], ["Se", "8f", 0, 0.3671, 0.0232]], "relaxed_in": "r²SCAN+rVV10", "starting_structure": "a calculated one from the Open Quantum Materials Database"}, "values": {"band_gap_eV": 0.68, "gap_type": "indirect", "valence_top_at": "near k = (0, 0, 0.25)", "conduction_bottom_at": "Γ", "least_direct_gap_eV": 0.79, "least_direct_gap_at": "near k = (0, 0, 0.17)", "band_gap_with_spin_orbit_eV": 0.61, "least_direct_gap_with_spin_orbit_eV": 0.75}, "ground_state": {"method": "r²SCAN+rVV10", "program": "dft", "energy_above_hull_meV_per_atom": 29, "band_gap_eV": 0.39, "band_gap_with_spin_orbit_eV": 0.33, "magnetic_order": "none"}, "notes_on_the_results": {"notes": ["At their nearest, the two edges' k-points lie 0.15 Å⁻¹ apart.", "The coupling changes the ground state's gap, and its direct gaps on average, by so little that the bands are taken not to be inverted by it."], "on_the_method": {"known_error": "In our tests on 27 semiconductors to which it gave under 1 eV, HSE06 missed the measured gap by 0.2 eV on average."}}, "run_times": {"this_property": ["HSE06 single point with band energies, 3 runs (12 atoms): from 19 s (12 k-points, bands at 6 k-points) to 73 s (81 k-points, bands at 8 k-points) on 16 vCPUs (AMD EPYC), summing to 2.5 min.", "HSE06+SOC single point with band energies (12 atoms, 48 k-points, bands at 4 k-points): 8.2 min on 16 vCPUs (AMD EPYC).", "Together these used 2.8 vCPU-hours."]}}